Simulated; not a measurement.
{"formula": "K3ScSi2O7", "space_group": "P6_3/mmc", "property": "orbital make-up of the electronic states", "method": {"name": "r²SCAN, with Löwdin's projections of the states", "program": "our DFT code", "known_error": "In our tests on 61 crystals, our DFT code and VASP agreed within 0.05 eV on a centre and 1 point on a share nine times in ten, but another choice of orbitals often changes a share by 10 to 60% of itself, and typically moves a centre by 0.1 eV, or by 0.3 for an early metal's d and 0.7 for a metal's p."}, "notes": ["Our DFT code projects the states on free atoms' orbitals, made orthogonal by Löwdin's method, and our own script averages over energy, so counts and shares are approximate.", "A shell's centre is the mean energy of the middle 80% of its filled states, over all its element's atoms, and its marks are the means around their 10% and 90% points. Its count includes its share of the bonds, so a formally empty shell has one too.", "What a shell has below the lowest energy that is counted, as in the 2s bands of N, O and F, is left out, so its count can be short.", "Energies are from the valence-band top, and states are counted down to −12 eV, or −17 for K 3p. A shell may have gaps between its marks, so its centre is a mean and needn't be a level. Weight in a distant band can pull a mark far out, and the centre too.", "The shares of the highest filled and the lowest empty state are means over any states that are degenerate with them. Those within 0.3 eV can differ, since a flatter band nearby can outweigh that state.", "The d shell of Sc is wide enough to take in part of the neighbours' states, so its weight in the filled states can be too high.", "The remaining notes are on the crystal's structure and ground state.", "The gap in r²SCAN is typically 20 to 30% too narrow, by our tests."], "caution": "Some of these results are doubtful; see the notes after them.", "structure": {"cell": {"a": 5.617, "c": 13.713}, "sites": [["K", "2b", 0, 0, 0.25], ["K", "4f", "1/3", "2/3", 0.5914], ["Sc", "2a", 0, 0, 0], ["Si", "4f", "1/3", "2/3", 0.1292], ["O", "2c", "1/3", "2/3", 0.25], ["O", "12k", 0.175, 0.35, 0.0922]], "relaxed_in": "r²SCAN", "starting_structure": "a measured one from the Crystallography Open Database"}, "values": {"filled_shells": {"K 3p": {"electrons_per_atom": 6.0, "centre_eV": -11.86, "lower_mark_eV": -12.1, "upper_mark_eV": -11.7}, "Sc 3d": {"electrons_per_atom": 1.2, "centre_eV": -2.92, "lower_mark_eV": -5.1, "upper_mark_eV": -1.3}, "Si 3p": {"electrons_per_atom": 0.9, "centre_eV": -3.9, "lower_mark_eV": -6.5, "upper_mark_eV": -1.8}, "O 2p": {"electrons_per_atom": 5.2, "centre_eV": -2.32, "lower_mark_eV": -5.2, "upper_mark_eV": -0.5}}, "shares_within_0.3_eV_of_the_valence_band_top_percent": {"O 2p": 98, "the rest": 1}, "shares_within_0.3_eV_of_the_conduction_band_bottom_percent": {"Sc 3d": 7, "Si 3p": 3, "O 2p": 2, "the rest": 88}, "shares_of_the_highest_filled_state_percent": {"O 2p": 99, "the rest": 1}, "shares_of_the_lowest_empty_state_percent": {"Sc 3d": 6, "Si 3p": 3, "the rest": 91}}, "ground_state": {"method": "r²SCAN", "program": "our DFT code", "energy_above_hull_meV_per_atom": 0, "magnetic_order": "none"}, "notes_on_the_results": {"notes": ["The highest energy at which K 3p holds most of the states is −11.62 eV, and the next band begins 3.50 eV above that.", "The rest of the states lies in shells that aren't named, such as most elements' outer s, or in no orbital, as between the atoms. At the conduction-band bottom it is so large that the named shells are a poor description. Most metals' empty p shells aren't projected on, so their neighbours' counts and shares take in part of that weight."]}, "run_times": {"this_property": ["Our DFT code, r²SCAN single point with density of states (26 atoms, 75 k-points, 576-point k-mesh for the density of states): 19 s on 16 vCPUs (AMD EPYC)."]}}